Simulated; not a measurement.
{"material": "HfSSe (S–Hf–Se from the bottom) on HfSe₂, antiparallel", "series": ["One layer on HfSe₂, antiparallel, on a common lattice: the upper layer changes", "HfSSe (S–Hf–Se from the bottom) on one layer, antiparallel, on a common lattice: the lower layer changes"], "method": "Plane-wave PAW DFT in VASP, with static nuclei and a dipole correction, for a free-standing stack. It's relaxed in r²SCAN+rVV10 at 380 eV and 12×12 k-points, and again in each of rev-vdW-DF2, optB86b-vdW and LDA, on that method's own lattice. The layers are strained to one lattice, at which their tensions cancel, so there is no moiré. HSE06-D3(BJ) gives single points on the r²SCAN+rVV10 structures, at 350 eV and 9×9 k-points. Levels are generalised Kohn–Sham ones, on the mesh and the lines of symmetry, or for HSE06 on its mesh and at the main method's edges and valleys. Spin–orbit coupling is left out unless it's named, and starts with spin were tried in r²SCAN+rVV10. Each layer's type of structure is assumed, and it may never have been made in that form. The whole upper layer is shifted along the cell's long diagonal, and at each shift only its mean place in the plane is held. Each stacking keeps its symmetry, which in the hollows is threefold. Barriers and stresses are read from a Fourier series through those energies and slopes. Real bilayers switch by moving their walls, so the barrier gives no coercive field. The FFT grids are set by hand, so that compared runs share them, and VASP warns wherever one is under its accurate size.", "definitions": "In the eclipsed stacking the facing anions lie over each other, and the hollow ones are a third and two thirds of the cell's long diagonal from it. A stacking's letters are its planes' sites from the bottom, with capitals for the anions and a space between layers. Two layers are parallel if the sites run the same way from the first plane of each to its second. The binding energy is against the layers alone on the same lattice, per area of one interface, and a spacing is between the facing planes of atoms. The potential's step is the electrostatic potential in the vacuum above less that below, and so is positive where the dipole points up. An electron's vacuum level is that much higher below than above. The polarisation is the dipole per area, which is ε₀ times the step. The moved electrons are those that cross the middle of a gap as the layers are put together.", "known_errors": ["Against measurements, r²SCAN+rVV10's mean absolute error, as a share of their mean, is 16% for the steps of BN's and four dichalcogenides' parallel stacks of 2 to 6 layers (chiefly Wang et al., arXiv:2108.07659, and Cao et al., arXiv:2407.20303; 14 values, mostly too low; 18% in changes between like cases, with 13 of 16 the right way; mark met); 2.8% for a BN bilayer's steps up to 1.7 GPa (arXiv:2609.30491; 5 values, mostly too high; 13% in changes between like cases, with 10 of 10 the right way; mark met); 6% for the splittings at K between the layers of WSe₂ (2 values; 36% in changes between like cases, with 1 of 1 the right way; mark met); 7% for bilayers' shear modes (10 values, mostly too low; 29% in changes between like cases, with 4 of 4 the right way; mark met); 6% for their breathing modes (7 values, mostly too low; 48% in changes between like cases, with 5 of 5 the right way; mark met); 51% for a shear wall's width in WS₂ (Weston et al., arXiv:1911.12664, who don't define it; 1 value, too high; mark missed); 0.3% for hexagonal layers' lattice constants, against their bulk crystals' (11 values, mostly too high; 2.2% in changes between like cases, with 53 of 53 the right way; mark met); 1.6% for the distances between layers' middles, against their bulk crystals' (13 values, mostly too high; 3.4% in changes between like cases, with 67 of 67 the right way; mark met). The marks are our own, and were set beforehand.", "Barriers and binding energies weren't checked against measurements. In an early sample of these bilayers, the bridge's energy differs from the RPA's by 6% (40 cases, and 30% at worst) in r²SCAN+rVV10, and by 77% (40 cases, mostly above, and 124% at worst) in HSE06-D3(BJ). Neither the RPA nor HSE06-D3(BJ) has its own spacings, on which that energy depends steeply.", "The LDA has no long-range dispersion. Its binding energies in an early sample of bilayers differ from r²SCAN+rVV10's by 34% (144 cases, mostly below, and 50% at worst).", "In an early sample, Quantum ESPRESSO differs from VASP by 7% (47 cases, mostly below, and at worst −9.9 against +1.9 mV) in the step, and 11% (56 cases, mostly below, and 18% at worst) in the bridge's energy. Each such percentage is the sum of the differences' sizes over the sum of the values'. A later case can differ by more than the sample's worst.", "A Janus layer's own step differs between the codes through Quantum ESPRESSO's potentials, which were made for PBE. In one MoSSe layer its step is 11% under VASP's with PseudoDojo's and 5% over with SG15's, while harder potentials move VASP's by under 2%.", "Band edges and gaps weren't checked against measurements. These methods' gaps, HSE06's included, are usually under a free layer's quasiparticle gap."], "doubts": ["Some of these results are doubtful; see the notes after them."], "layers_from_the_bottom": [{"layer": "HfSe₂", "structure": "octahedral (T)", "r²SCAN+rVV10": {"own_lattice_constant_A": 3.748, "strain_percent": -0.85, "size_of_its_own_step_V": 0.0}}, {"layer": "HfSSe (S–Hf–Se from the bottom)", "structure": "octahedral (T)", "r²SCAN+rVV10": {"own_lattice_constant_A": 3.687, "strain_percent": 0.81, "size_of_its_own_step_V": 0.069}}], "symmetry": "The two hollow stackings aren't related by symmetry, so they can differ in energy, and their dipoles needn't be opposite.", "lattice_constant_A": {"r²SCAN+rVV10": 3.716, "rev-vdW-DF2": 3.703, "optB86b-vdW": 3.698, "LDA": 3.645}, "binding_energy_in_the_lower_hollow_meV_per_A2": {"r²SCAN+rVV10": 16.31, "LDA": 10.89}, "stackings": {"first hollow": {"sites": "AbC AcB", "spacing_A": {"r²SCAN+rVV10": 3.15, "rev-vdW-DF2": 3.07, "optB86b-vdW": 3.076, "LDA": 2.937}, "potential's_step_mV": {"r²SCAN+rVV10": -23.3, "rev-vdW-DF2": 28.2, "optB86b-vdW": 33.7, "LDA": 25.1, "HSE06-D3(BJ)": -23.6}, "upward_force_left_on_the_upper_layer_eV_per_A_per_cell": {"HSE06-D3(BJ)": -0.117}, "electrons_moved_up_1e12_per_cm2": {"r²SCAN+rVV10": [-0.7]}, "shear_mode_of_rigid_layers_per_cm": {"r²SCAN+rVV10": 11.8, "rev-vdW-DF2": 11.8, "optB86b-vdW": 11.8, "LDA": 11.7}, "breathing_mode_of_rigid_layers_per_cm": {"r²SCAN+rVV10": 26.7, "rev-vdW-DF2": 27.5, "optB86b-vdW": 27.3, "LDA": 28.7}, "gap_eV": {"r²SCAN+rVV10": 0.808, "LDA": 0.133, "HSE06": 1.15}, "valence_and_conduction_edges_against_the_vacuum_above_eV": {"r²SCAN+rVV10": [-5.843, -5.035], "LDA": [-5.468, -5.335], "HSE06": [-6.03, -4.879]}, "their_places": {"r²SCAN+rVV10": ["Γ, with 99% and 1% on the layers from the bottom", "M, with 70% and 30% on the layers from the bottom"], "rev-vdW-DF2 with spin–orbit coupling": ["Γ, with 99% and 1% on the layers from the bottom", "M, with 19% and 81% on the layers from the bottom"], "HSE06": ["Γ, with 100% and 0% on the layers from the bottom", "M, with 80% and 20% on the layers from the bottom"]}}, "second hollow": {"sites": "AbC BaC", "energy_over_the_first_hollow_meV_per_cell": {"r²SCAN+rVV10": -0.84, "rev-vdW-DF2": -1.33, "optB86b-vdW": -1.26, "LDA": -1.61, "HSE06-D3(BJ)": 0.01}, "spacing_A": {"r²SCAN+rVV10": 3.151, "rev-vdW-DF2": 3.074, "optB86b-vdW": 3.08, "LDA": 2.947}, "potential's_step_mV": {"r²SCAN+rVV10": -90.7, "rev-vdW-DF2": -67.4, "optB86b-vdW": -60.9, "LDA": -114.6, "HSE06-D3(BJ)": -75.1}, "upward_force_left_on_the_upper_layer_eV_per_A_per_cell": {"HSE06-D3(BJ)": -0.114}, "electrons_moved_up_1e12_per_cm2": {"r²SCAN+rVV10": [0.82]}, "shear_mode_of_rigid_layers_per_cm": {"r²SCAN+rVV10": 11.9, "rev-vdW-DF2": 11.8, "optB86b-vdW": 11.8, "LDA": 11.6}, "breathing_mode_of_rigid_layers_per_cm": {"r²SCAN+rVV10": 27.3, "rev-vdW-DF2": 28.1, "optB86b-vdW": 27.9, "LDA": 29.6}, "gap_eV": {"r²SCAN+rVV10": 0.814, "LDA": 0.171, "HSE06": 1.157}, "valence_and_conduction_edges_against_the_vacuum_above_eV": {"r²SCAN+rVV10": [-5.899, -5.086], "LDA": [-5.584, -5.413], "HSE06": [-6.073, -4.916]}, "their_places": {"r²SCAN+rVV10": ["Γ, with 99% and 1% on the layers from the bottom", "M, with 99% and 1% on the layers from the bottom"], "rev-vdW-DF2 with spin–orbit coupling": ["Γ, with 99% and 1% on the layers from the bottom", "M, with 98% and 2% on the layers from the bottom"], "HSE06": ["Γ, with 99% and 1% on the layers from the bottom", "M, with 97% and 3% on the layers from the bottom"]}}, "bridge": {"sites": "midway between the hollows", "energy_over_the_first_hollow_meV_per_cell": {"r²SCAN+rVV10": 12.08, "LDA": 10.18, "HSE06-D3(BJ)": 19.58}, "spacing_A": {"r²SCAN+rVV10": 3.232, "LDA": 3.026}, "potential's_step_mV": {"r²SCAN+rVV10": -58.3, "LDA": -54.5, "HSE06-D3(BJ)": -48.4}, "upward_force_left_on_the_upper_layer_eV_per_A_per_cell": {"HSE06-D3(BJ)": -0.111}}, "eclipsed": {"sites": "AbC CbA", "energy_over_the_first_hollow_meV_per_cell": {"r²SCAN+rVV10": 64.42, "optB86b-vdW": 62.76, "LDA": 49.83, "HSE06-D3(BJ)": 105.25}, "spacing_A": {"r²SCAN+rVV10": 3.657, "rev-vdW-DF2": 3.559, "optB86b-vdW": 3.56, "LDA": 3.436}, "potential's_step_mV": {"r²SCAN+rVV10": -69.5, "rev-vdW-DF2": -51.6, "optB86b-vdW": -45.0, "LDA": -98.4, "HSE06-D3(BJ)": -52.6}, "upward_force_left_on_the_upper_layer_eV_per_A_per_cell": {"HSE06-D3(BJ)": -0.1}}}, "sliding_between_the_hollows": {"change_in_the_step_from_the_first_to_the_second_mV": {"r²SCAN+rVV10": -67.5, "rev-vdW-DF2": -95.5, "optB86b-vdW": -94.5, "LDA": -139.7, "HSE06-D3(BJ)": -51.5}, "half_the_change_in_polarisation_pC_per_m": {"r²SCAN+rVV10": 0.299, "rev-vdW-DF2": 0.423, "optB86b-vdW": 0.419, "LDA": 0.619, "HSE06-D3(BJ)": 0.228}, "methods_agree_on_that_change's_sign": "yes", "methods_agree_on_the_lower_hollow": "too small to tell in some", "barrier_from_the_lower_hollow_meV_per_cell": {"r²SCAN+rVV10": 12.93, "LDA": 11.82}, "barrier_from_the_lower_hollow_meV_per_A2": {"r²SCAN+rVV10": 1.081, "LDA": 1.027}, "barrier_from_the_higher_hollow_meV_per_cell": {"r²SCAN+rVV10": 12.09, "LDA": 10.21}, "largest_shear_stress_out_of_the_lower_hollow_MPa": {"r²SCAN+rVV10": 250.0, "optB86b-vdW": 249.0, "LDA": 236.0}}, "r²SCAN+rVV10_along_the_long_diagonal": {"shift_from_the_eclipsed_stacking_A": [0.0, 1.073, 2.146, 2.682, 3.219, 3.755, 4.291, 5.364], "energy_meV_per_cell": [64.42, 38.8, 0.0, 6.96, 12.08, 6.31, -0.84, 38.5], "spacing_A": [3.657, 3.442, 3.15, 3.193, 3.232, 3.193, 3.151, 3.441], "potential's_step_mV": [-69.5, -56.5, -23.3, -34.1, -58.3, -81.6, -90.7, -73.6]}, "r²SCAN+rVV10_structure_in_the_second_hollow": {"cell_A": [[3.2185, -1.8582, 0.0], [3.2185, 1.8582, 0.0], [0.0, 0.0, 24.0]], "fractional_positions": {"Se": "0.0000 0.0000 0.3070; 0.6667 0.6667 0.4380; 0.6667 0.6667 0.6930", "Hf": "0.3333 0.3333 0.3725; 0.0000 0.0000 0.6265", "S": "0.3333 0.3333 0.5693"}}, "notes_on_the_results": {"doubts": ["In LDA the gap in the first hollow is under 0.15 eV, or closed (bands that overlap can show as a negative gap, or as a small positive one). So small a gap is rough, since the k-mesh and the smearing can move it by a few hundredths of an eV or more."]}, "run_times": ["r²SCAN+rVV10 relaxation in VASP, 15 runs (3 to 6 atoms): 48 to 326 s each on 8 vCPUs (AMD EPYC, Intel Xeon).", "r²SCAN+rVV10 relaxation in VASP, 6 runs (6 atoms): 307 to 464 s each on 16 vCPUs (AMD EPYC, Intel Xeon).", "r²SCAN+rVV10 single point and bands in VASP, 2 runs (6 atoms): 205 to 439 s each on 16 vCPUs (AMD EPYC).", "r²SCAN+rVV10 single points in VASP, 2 runs (6 atoms): 598 to 914 s each on 8 vCPUs (AMD EPYC).", "rev-vdW-DF2 relaxation in VASP, 18 runs (3 to 6 atoms): 31 to 496 s each on 8 vCPUs (AMD EPYC, Intel Xeon).", "rev-vdW-DF2 single point and bands in VASP, 2 runs (6 atoms): 138 to 163 s each on 8 vCPUs (AMD EPYC).", "rev-vdW-DF2 single point and bands with spin–orbit coupling in VASP, 2 runs (6 atoms): 281 to 292 s each on 16 vCPUs (AMD EPYC).", "rev-vdW-DF2 single points in VASP, 2 runs (6 atoms): 376 to 417 s each on 8 vCPUs (AMD EPYC).", "optB86b-vdW relaxation in VASP, 18 runs (3 to 6 atoms): 37 to 690 s each on 8 vCPUs (AMD EPYC, Intel Xeon).", "optB86b-vdW single point and bands in VASP, 2 runs (6 atoms): 126 to 191 s each on 8 vCPUs (AMD EPYC, Intel Xeon).", "optB86b-vdW single points in VASP, 2 runs (6 atoms): 273 to 449 s each on 8 vCPUs (AMD EPYC, Intel Xeon).", "LDA relaxation in VASP, 18 runs (3 to 6 atoms): 20 to 1,035 s each on 8 vCPUs (AMD EPYC, Intel Xeon).", "LDA single point and bands in VASP, 2 runs (6 atoms): 129 to 208 s each on 8 vCPUs (AMD EPYC).", "LDA single points in VASP, 2 runs (6 atoms): 369 to 528 s each on 8 vCPUs (AMD EPYC).", "HSE06-D3(BJ) single point in VASP, 4 runs (6 atoms): 606 to 1,387 s each on 32 vCPUs (AMD EPYC).", "r²SCAN+rVV10 single points with spin in VASP, 2 runs (6 atoms): 381 to 613 s each on 8 vCPUs (AMD EPYC).", "r²SCAN+rVV10 single points of the layers, together and alone, in VASP, 2 runs (6 atoms): 215 to 255 s each on 8 vCPUs (AMD EPYC)."]}